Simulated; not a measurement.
{"formula": "Ge19P4Br4", "space_group": "P-43n", "property": "refractive index and optical absorption", "method": {"name": "r²SCAN by independent particles, moved to HSE06's gap, without excitons, local fields, phonons or spin–orbit coupling", "program": "dft", "known_error": "In our tests on 54 crystals with direct gaps over 1.2 eV, it missed the refractive index measured below the gap by 3% on average, while Abbe numbers were about a quarter too high, and absorption near the edge was often only half the measured."}, "notes": ["The onsets share the error of HSE06's gap. In our tests on 150 semiconductors to which it gave 1 to 4 eV, HSE06 missed the measured gap by 0.3 eV on average, and was up to about 1 eV too narrow in ionic ones.", "Coordinates of k are in the reciprocal axes of the conventional cell.", "The remaining notes are on the crystal's structure and ground state.", "The gap in r²SCAN is typically 20 to 30% too narrow, by our tests."], "caution": "Some of these results are doubtful; see the notes after them.", "values": {"refractive_index_at_long_wavelengths": 3.45, "electronic_permittivity": 11.9, "refractive_index_at_589_nm": 4.12, "abbe_number": null, "onset_of_direct_absorption_at_1_per_μm_eV": 2.38, "onset_above_band_gap_eV": 0.1, "onset_of_direct_absorption_at_10_per_μm_eV": 2.44, "direct_absorption_at_589_nm_per_μm": 0, "efficiency_of_an_ideal_solar_cell_0.5_μm_thick_by_direct_absorption_percent": 14.2}, "structure": {"cell": {"a": 10.456}, "sites": [["Ge", "6c", 0.25, 0.5, 0], ["Ge", "8e", 0.1851, 0.1851, 0.1851], ["Ge", "24i", 0.0015, 0.1185, 0.6929], ["P", "8e", 0.3158, 0.3158, 0.3158], ["Br", "2a", 0, 0, 0], ["Br", "6d", 0.25, 0, 0.5]], "relaxed_in": "r²SCAN", "starting_structure": "a calculated one from the Materials Project"}, "ground_state": {"method": "r²SCAN", "program": "dft", "energy_above_hull_meV_per_atom": 0, "magnetic_order": "none"}, "notes_on_the_results": {"notes": ["Every transition is moved up by 0.40 eV, which makes the least direct gap 2.36 eV, as in HSE06. The band gap in HSE06 is 2.28 eV, and without phonons nothing is absorbed between the two.", "The transition across r²SCAN's least direct gap, at a point near k = (0.5, 0.5, 0.17), is weak: its Kane energy 2|p|²/m is 0.14 eV, as a mean over polarisations. The first transition at that point whose mean Kane energy is 1 eV or more lies 0.06 eV higher. But absorption is strong just above that gap, so the transition across the least direct gap doesn't describe the edge.", "Up to 9 eV, the mean ε₂, smoothed by 0.1 eV, has a peak of 19 at 4.0 eV.", "The index rises by 0.6595 from 656 to 486 nm, for an Abbe number of 4.7, which doesn't count, since the crystal absorbs at or near those wavelengths.", "Sunlight (AM1.5G) offers 9.3 mA/cm² above the band gap of 2.28 eV, of which a film 500 nm thick on a mirror, with no reflection at its front, absorbs 7.8 by direct transitions. With only the radiative loss of a perfect absorber with that gap, a film's efficiency would be 14.2%."]}, "run_times": {"this_property": ["HSE06 single point with band energies (54 atoms, 4 k-points, bands at 5 k-points): 2.2 min on 32 vCPUs (Intel Xeon).", "r²SCAN single point with independent-particle optics (54 atoms, 3×3×3 k-mesh, 529 bands, k·p interpolation between the k-points): 2.2 min on 16 vCPUs (Intel Xeon).", "r²SCAN single point with independent-particle optics (54 atoms, 3×3×3 k-mesh, 1 k-point for the optics, 87 empty bands): 2.0 min on 16 vCPUs (Intel Xeon).", "Together these used 2.3 vCPU-hours."]}}